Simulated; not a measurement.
{"formula": "IrP2", "space_group": "P2_1/c", "property": "electric field gradients and quadrupole couplings", "method": {"name": "r²SCAN", "program": "dft", "known_error": "These runs use's own PAW data, which differ from the ground state's."}, "notes": ["The gradients are for atoms at rest. Vzz is the tensor's principal value of largest size. A coupling is the size of eQVzz/h, for the isotope's tabulated quadrupole moment Q (Stone, IAEA, INDC(NDS)-0833, 2021). A site's number counts its element's sites in the structure's order.", "Spin–orbit coupling is left out, which can move the gradients at and beside Ir. In our tests it moved some heavy elements' by next to nothing, and Bi's in Bi₂Se₃ by over half."], "values": {"sites": {"Ir": {"Vzz_1e21_V_per_m2": 20.8, "asymmetry": 0.75, "Vzz_axis": "at 87° to its shortest bond (to P)", "isotope": "191Ir", "quadrupole_coupling_size_MHz": 411, "highest_NQR_line_MHz": 224}, "P1": {"Vzz_1e21_V_per_m2": -5.99, "asymmetry": 0.52}, "P2": {"Vzz_1e21_V_per_m2": 3.75, "asymmetry": 0.78}}}, "structure": {"cell": {"a": 5.77, "b": 5.806, "c": 5.87, "beta": 111.32}, "sites": [["Ir", "4e", 0.2279, 0.0011, 0.2085], ["P", "4e", 0.1654, 0.1235, 0.8119], ["P", "4e", 0.3422, 0.6183, 0.1298]], "relaxed_in": "r²SCAN", "starting_structure": "a calculated one from the Materials Project"}, "ground_state": {"method": "r²SCAN", "program": "dft", "energy_above_hull_meV_per_atom": 0, "magnetic_order": "none"}, "notes_on_the_results": {"notes": ["By Löwdin's projections in the DFT code, Ir's d orbitals hold 7.92 electrons, and dxy + dx²−y² − (dxz + dyz)/2 − dz² is +0.10, with z along the axis of Vzz. These counts move charge from anions to cations, so they compare only between sites with like neighbours, and to about 0.03 electron. A positive imbalance makes Vzz more positive, but uneven p orbitals, which aren't counted, often outweigh it.", "The gradient at Ir is less sure than the known error says.", "The remaining notes are on the crystal's structure and ground state.", "At its size, the gap in r²SCAN is typically 20 to 40% too narrow, by our tests, and can be under half the real one."]}, "run_times": {"this_property": ["r²SCAN single point with electric field gradients (12 atoms, 240 k-points): 32 s on 4 vCPUs (Intel Xeon).", "r²SCAN single point (12 atoms, 240 k-points): 12 s on 4 vCPUs (AMD EPYC).", "Together these used 2.9 vCPU-minutes."]}}